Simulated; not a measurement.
{"formula": "La2Rh4Ge3As", "space_group": "P-4m2", "property": "plasma frequency and Fermi velocity", "method": {"name": "r²SCAN", "program": "The DFT code and BoltzTraP2 26.3.1", "known_error": "In our tests on 28 metals, its plasma frequencies missed the measured ones by 13% in the median and were mostly too high, most of all in the magnets Fe and FeSn, at 1.7 and 2.6 times the measured."}, "notes": ["BoltzTraP2 interpolated the bands from 288 irreducible k-points. The sums over the Fermi surface are at 300 K, without spin–orbit coupling. The plasma frequency is Drude's, unscreened. All electrons are taken to have one mean free path λ, which isn't calculated. Correlations that make electrons heavier are left out."], "values": {"plasma_frequency_eV": 3.76, "rms_fermi_velocity_1e5_m_per_s": 4.63, "resistivity_times_mean_free_path_1e-16_ohm_m2": 16.9, "lowest_plasma_frequency_eV": 2.44, "highest_plasma_frequency_eV": 4.26, "resistivity_times_mean_free_path_along_best_axis_1e-16_ohm_m2": 13.0, "resistivity_times_mean_free_path_along_worst_axis_1e-16_ohm_m2": 43.7}, "structure": {"cell": {"a": 4.331, "c": 9.935}, "sites": [["La", "2g", 0, 0.5, 0.2584], ["Rh", "1a", 0, 0, 0], ["Rh", "1b", 0.5, 0.5, 0], ["Rh", "2g", 0, 0.5, 0.6208], ["Ge", "1c", 0.5, 0.5, 0.5], ["Ge", "2g", 0, 0.5, 0.8723], ["As", "1d", 0, 0, 0.5]], "relaxed_in": "r²SCAN", "starting_structure": "a calculated one from the Alexandria database"}, "ground_state": {"method": "r²SCAN", "program": "dft", "energy_above_hull_meV_per_atom": 63, "magnetic_order": "none"}, "notes_on_the_results": {"notes": ["The plasma frequency is 4.26 eV in the ab plane and 2.44 along c, with a root mean square of 3.76. On their own k-mesh, these sums have 0.47 states per eV and atom at the Fermi level.", "The resistivity times λ is 13.0 × 10⁻¹⁶ Ω m² in the ab plane and 43.7 along c, with a harmonic mean of 16.9."]}, "run_times": {"this_property": ["r²SCAN single point with band energies (10 atoms, 256 k-points, bands at 50 k-points): 26 s on 4 vCPUs (AMD EPYC).", "r²SCAN single point with band energies, 4 runs (10 atoms, 256 k-points): from 15 s (bands at 126 k-points) to 34 s (bands at 320 k-points) on 16 vCPUs (AMD EPYC), summing to 1.7 min.", "BoltzTraP2, band interpolation and Boltzmann transport, 3 runs (10 atoms): from 3 s (8 bands, 50 irreducible k-points) to 5 s (9 bands, 126 irreducible k-points) on 4 vCPUs (AMD EPYC), summing to 12 s.", "Together these used 29 vCPU-minutes."]}}